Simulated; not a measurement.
{"material": "amorphous Si₀.₇Ta₀.₃O₁.₈₄N₀.₂ on 4H-SiC", "family": "amorphous insulators on GaN and silicon carbide", "design": {"channel": "4H-SiC", "host": "Si", "guest": "Ta", "share": 0.3, "nitrogen": 0.1}, "what": "one cell of amorphous Si₀.₇Ta₀.₃O₁.₈₄N₀.₂", "formula": "Ta11N7O67Si25", "method": "Quenched from the melt with the learned potential PET-MAD, which also gave the vibrations, and relaxed with its cell in r²SCAN (our DFT code). The gap with vibrations is from one snapshot, so its difference from the gap at rest is noisy. A gap is at Γ. It passes over one filled level for every 20 anions, and up to as many empty ones that are spread over fewer than ten atoms. The optical permittivity is from r²SCAN in VASP.", "check_against_measurements": {"summary": "Barriers for holes were compared with 18 photoemission values from three groups, mostly of simple oxides on GaN. A change of insulator within one group's values was 0.63 eV off, against 1.03 eV for predicting no change, but among the metal oxides alone it was hardly better than predicting no change. Barriers for electrons failed the same check (1.6 eV off, no better than no change), and oxynitrides, the interface's own dipole and the other properties are unchecked.", "properties": {"barrier for holes": {"bar": "missed, with an error in a change of 0.63 eV, where 0.5 was allowed and predicting no change gives 1.03", "least_change_taken_as_resolved": "0.65 eV"}}, "failed": {"barrier for electrons": "an error in a change of 1.63 eV, against a bar of 0.50 and 1.60 for predicting no change"}}, "known_limit": "Against 12 measured cases on GaN and SiC, ten of this method's conduction edges were within about 0.8 eV, as often high as low. MgO's was about 3 eV too low, and that of an oxide of Al and Ti 1.5 eV too high. So a change in the barrier for electrons between insulators was no better than predicting none.", "caveats": ["By our own rule, a cell is partly crystallised if its cations' strongest Bragg peak is over half a perfect crystal's. Glassy ones have 0.15 to 0.4 of it, and some lie between.", "The hybrid's gaps of these glasses can miss those of real films by about 2 eV either way. Silica's is 9.9 eV against a measured 8.9 (Afanas'ev and Stesmans, 2000), and MgO's barriers on GaN are 2.3 eV for holes and 0.1 for electrons, against a measured 1.2 and 2.8 (Supardan and colleagues, 2019)."], "quench_ps": 13.8, "partly_crystallised": false, "density_g_cm3": 3.869, "optical_permittivity_zz": 2.747, "gap_ev": {"r2scan": 4.426, "hse06": 5.568, "dielectric_dependent_pbe0": 7.436, "dielectric_dependent_pbe0_with_vibrations": 7.155}, "cations": {"Si": {"anions_around": 4.08, "median_bond_angstrom": 1.638}, "Ta": {"anions_around": 5.182, "median_bond_angstrom": 1.931}}, "largest_force_left_ev_angstrom": 0.035, "structure_from_learned_potential": {"lattice_angstrom": [[11.883, 0.0, 0.0], [0.0, 11.883, 0.0], [0.0, 0.0, 11.883]], "sites_fractional": [["O", 0.4734, 0.0447, 0.3111], ["Si", 0.2251, 0.9224, 0.3068], ["O", 0.1911, 0.2937, 0.9955], ["N", 0.1296, 0.8952, 0.2036], ["Si", 0.6647, 0.9495, 0.7218], ["O", 0.4001, 0.6191, 0.3602], ["Si", 0.4273, 0.2655, 0.9098], ["O", 0.5662, 0.6193, 0.1919], ["O", 0.6341, 0.4228, 0.1275], ["Si", 0.4386, 0.5946, 0.2276], ["O", 0.016, 0.7332, 0.3369], ["O", 0.6096, 0.7202, 0.7866], ["O", 0.7567, 0.6742, 0.1125], ["Ta", 0.1963, 0.3403, 0.4629], ["O", 0.8104, 0.6753, 0.6291], ["O", 0.3007, 0.2041, 0.1641], ["O", 0.9934, 0.1997, 0.7032], ["Ta", 0.4818, 0.0164, 0.9382], ["Si", 0.4631, 0.7911, 0.0898], ["O", 0.2516, 0.5343, 0.0157], ["O", 0.6168, 0.2952, 0.4258], ["Si", 0.3737, 0.5666, 0.4853], ["Si", 0.6362, 0.8012, 0.4925], ["O", 0.8725, 0.1226, 0.9031], ["Ta", 0.9046, 0.944, 0.8947], ["O", 0.523, 0.1832, 0.8441], ["O", 0.0393, 0.1029, 0.2181], ["O", 0.0498, 0.9974, 0.8471], ["Si", 0.1283, 0.2323, 0.7125], ["Si", 0.9727, 0.4938, 0.5411], ["O", 0.1906, 0.2508, 0.5902], ["O", 0.5672, 0.9469, 0.8232], ["O", 0.2143, 0.7544, 0.977], ["O", 0.1282, 0.3483, 0.7752], ["O", 0.2635, 0.483, 0.4666], ["Ta", 0.9029, 0.7438, 0.4508], ["O", 0.4777, 0.3241, 0.0192], ["Ta", 0.8731, 0.2381, 0.8053], ["O", 0.2361, 0.0627, 0.3168], ["Si", 0.2449, 0.1807, 0.0411], ["O", 0.8947, 0.3707, 0.8773], ["Si", 0.1624, 0.0027, 0.7773], ["Ta", 0.3947, 0.1792, 0.2885], ["N", 0.0013, 0.7882, 0.5794], ["O", 0.9384, 0.636, 0.989], ["O", 0.2597, 0.5312, 0.7798], ["N", 0.6666, 0.8479, 0.624], ["Ta", 0.0236, 0.7046, 0.713], ["Si", 0.6031, 0.192, 0.7265], ["O", 0.5491, 0.5557, 0.9292], ["O", 0.4759, 0.4811, 0.5149], ["O", 0.5923, 0.6785, 0.5416], ["O", 0.5729, 0.0457, 0.046], ["Si", 0.1106, 0.132, 0.3285], ["O", 0.9697, 0.9758, 0.0457], ["O", 0.9241, 0.912, 0.4289], ["O", 0.3591, 0.1485, 0.9601], ["O", 0.8958, 0.5749, 0.7913], ["O", 0.8662, 0.4432, 0.6151], ["O", 0.0532, 0.4858, 0.9246], ["N", 0.3969, 0.8857, 0.9988], ["O", 0.348, 0.8702, 0.304], ["O", 0.1735, 0.0663, 0.0491], ["Si", 0.2977, 0.6493, 0.7285], ["O", 0.9444, 0.783, 0.1461], ["O", 0.7219, 0.2512, 0.7548], ["Si", 0.5194, 0.6808, 0.8781], ["Si", 0.0726, 0.0069, 0.1235], ["Si", 0.6625, 0.6919, 0.6625], ["N", 0.3855, 0.7176, 0.8277], ["O", 0.546, 0.866, 0.4146], ["O", 0.345, 0.6427, 0.5972], ["O", 0.421, 0.4592, 0.1983], ["O", 0.1313, 0.9728, 0.6484], ["O", 0.3477, 0.3455, 0.8437], ["Si", 0.8644, 0.7296, 0.0519], ["Ta", 0.0561, 0.9368, 0.5114], ["Si", 0.309, 0.8199, 0.9029], ["O", 0.2014, 0.1342, 0.774], ["O", 0.5281, 0.857, 0.1904], ["O", 0.676, 0.5468, 0.6991], ["O", 0.0477, 0.5634, 0.6304], ["O", 0.7802, 0.507, 0.9728], ["N", 0.3697, 0.6877, 0.1357], ["O", 0.2651, 0.9257, 0.8261], ["O", 0.5226, 0.2666, 0.6486], ["O", 0.9179, 0.5807, 0.4529], ["O", 0.5106, 0.26, 0.2237], ["Si", 0.5107, 0.3699, 0.1424], ["Si", 0.2415, 0.657, 0.0725], ["Si", 0.8091, 0.5454, 0.6861], ["Ta", 0.2002, 0.4317, 0.8958], ["O", 0.1453, 0.2633, 0.3325], ["O", 0.1807, 0.7257, 0.7318], ["O", 0.7866, 0.962, 0.784], ["O", 0.1416, 0.6673, 0.1659], ["N", 0.362, 0.2659, 0.4217], ["O", 0.0611, 0.0904, 0.4467], ["Si", 0.9141, 0.5149, 0.9205], ["Si", 0.4793, 0.9076, 0.3058], ["O", 0.1755, 0.8815, 0.4274], ["O", 0.6295, 0.0732, 0.6684], ["Si", 0.0588, 0.7658, 0.2123], ["O", 0.5564, 0.7434, 0.9986], ["Ta", 0.4974, 0.3252, 0.5031], ["Ta", 0.6557, 0.5645, 0.0552], ["O", 0.8205, 0.8329, 0.9742], ["O", 0.9652, 0.8093, 0.8147], ["O", 0.7492, 0.773, 0.4181], ["O", 0.0486, 0.3971, 0.4842]]}, "structure_after_r2scan": {"lattice_angstrom": [[11.597, 0.3, -0.131], [0.3, 12.105, -0.17], [-0.131, -0.17, 11.819]], "sites_fractional": [["O", 0.4814, 0.0401, 0.3116], ["Si", 0.2153, 0.9245, 0.2994], ["O", 0.2087, 0.31, 0.0223], ["N", 0.1221, 0.9027, 0.1882], ["Si", 0.6651, 0.9535, 0.7231], ["O", 0.41, 0.6211, 0.3679], ["Si", 0.4243, 0.2591, 0.9221], ["O", 0.5903, 0.619, 0.2089], ["O", 0.6461, 0.4266, 0.1268], ["Si", 0.4569, 0.5989, 0.2368], ["O", 0.9728, 0.7565, 0.2742], ["O", 0.6153, 0.7209, 0.7942], ["O", 0.7788, 0.6841, 0.0891], ["Ta", 0.1866, 0.3503, 0.4626], ["O", 0.8197, 0.6608, 0.6768], ["O", 0.322, 0.1989, 0.1878], ["O", 0.9851, 0.2065, 0.712], ["Ta", 0.4851, 0.013, 0.9474], ["Si", 0.4743, 0.7903, 0.0966], ["O", 0.2636, 0.5393, 0.0191], ["O", 0.576, 0.2263, 0.4255], ["Si", 0.3832, 0.5583, 0.4853], ["Si", 0.6285, 0.8027, 0.4992], ["O", 0.8624, 0.1228, 0.9016], ["Ta", 0.9063, 0.9559, 0.8921], ["O", 0.5218, 0.1747, 0.8566], ["O", 0.0165, 0.1054, 0.2341], ["O", 0.0568, 0.0081, 0.8565], ["Si", 0.1222, 0.2356, 0.7166], ["Si", 0.9561, 0.517, 0.521], ["O", 0.1704, 0.2732, 0.5937], ["O", 0.5739, 0.9482, 0.8288], ["O", 0.2237, 0.7572, 0.982], ["O", 0.1256, 0.3413, 0.7967], ["O", 0.2689, 0.4834, 0.465], ["Ta", 0.8941, 0.7693, 0.4102], ["O", 0.4796, 0.3264, 0.0246], ["Ta", 0.8709, 0.2472, 0.824], ["O", 0.2212, 0.0578, 0.3212], ["Si", 0.2503, 0.1918, 0.0672], ["O", 0.9223, 0.3384, 0.9358], ["Si", 0.1643, 0.0023, 0.7763], ["Ta", 0.4362, 0.1893, 0.3046], ["N", 0.9884, 0.793, 0.5573], ["O", 0.8961, 0.631, 0.8997], ["O", 0.2574, 0.5271, 0.7854], ["N", 0.6675, 0.8449, 0.6313], ["Ta", 0.0108, 0.7173, 0.6946], ["Si", 0.5974, 0.1914, 0.7394], ["O", 0.5709, 0.551, 0.9287], ["O", 0.4912, 0.467, 0.501], ["O", 0.6033, 0.6791, 0.541], ["O", 0.5797, 0.0375, 0.0568], ["Si", 0.0998, 0.1325, 0.341], ["O", 0.9569, 0.9886, 0.0492], ["O", 0.9156, 0.9289, 0.4172], ["O", 0.3589, 0.1488, 0.976], ["O", 0.8614, 0.4538, 0.7844], ["O", 0.8431, 0.46, 0.5676], ["O", 0.0528, 0.492, 0.937], ["N", 0.4065, 0.8825, 0.0034], ["O", 0.3443, 0.8747, 0.292], ["O", 0.1618, 0.0937, 0.069], ["Si", 0.2966, 0.6396, 0.7319], ["O", 0.9895, 0.7583, 0.0559], ["O", 0.7119, 0.2574, 0.7679], ["Si", 0.5286, 0.6732, 0.8808], ["Si", 0.0609, 0.0239, 0.1288], ["Si", 0.6682, 0.6907, 0.6698], ["N", 0.388, 0.7086, 0.8317], ["O", 0.5236, 0.866, 0.4317], ["O", 0.3575, 0.625, 0.6057], ["O", 0.4345, 0.4683, 0.2035], ["O", 0.1276, 0.9584, 0.6509], ["O", 0.3454, 0.3372, 0.8479], ["Si", 0.8677, 0.7262, 0.997], ["Ta", 0.0512, 0.9403, 0.5087], ["Si", 0.3157, 0.8182, 0.9061], ["O", 0.203, 0.1287, 0.7575], ["O", 0.5401, 0.8511, 0.2017], ["O", 0.6614, 0.5463, 0.6884], ["O", 0.0227, 0.5659, 0.6329], ["O", 0.8019, 0.4907, 0.0053], ["N", 0.3878, 0.6883, 0.1403], ["O", 0.2702, 0.9228, 0.8284], ["O", 0.507, 0.2677, 0.6662], ["O", 0.9141, 0.6139, 0.4366], ["O", 0.5359, 0.2708, 0.2242], ["Si", 0.5243, 0.3766, 0.1441], ["Si", 0.2573, 0.6614, 0.0763], ["Si", 0.7971, 0.5221, 0.6833], ["Ta", 0.2056, 0.4335, 0.9062], ["O", 0.1335, 0.2601, 0.3418], ["O", 0.176, 0.7168, 0.7183], ["O", 0.7937, 0.9736, 0.771], ["O", 0.1613, 0.6777, 0.1748], ["N", 0.354, 0.2685, 0.4318], ["O", 0.055, 0.0935, 0.4615], ["Si", 0.9108, 0.4867, 0.9176], ["Si", 0.4768, 0.9067, 0.3107], ["O", 0.1647, 0.8763, 0.4158], ["O", 0.6195, 0.075, 0.6725], ["Si", 0.0598, 0.7751, 0.1715], ["O", 0.5672, 0.7319, 0.0068], ["Ta", 0.4883, 0.3134, 0.5165], ["Ta", 0.6708, 0.5691, 0.0637], ["O", 0.8149, 0.8435, 0.9505], ["O", 0.974, 0.8257, 0.8032], ["O", 0.7335, 0.7888, 0.4083], ["O", 0.0416, 0.4274, 0.4586]]}, "run_times": ["r²SCAN and HSE06 on the channel's crystal in our DFT code (8 atoms): 8 s on 16 vCPUs (Intel Xeon).", "melt, quench and vibrations of the glass with PET-MAD, 6 runs (110 atoms): 2,217 to 2,674 s each on 4 vCPUs (AMD EPYC).", "r²SCAN relaxation of the glass in our DFT code, 6 runs (110 atoms): 264 to 508 s each on 16 vCPUs (AMD EPYC, Intel Xeon).", "levels of the glass in our DFT code, once with HSE06 and twice with dielectric-dependent PBE0, 6 runs (110 atoms): 208 to 388 s each on 16 vCPUs (AMD EPYC, Intel Xeon).", "melt and quench of the insulator on the channel with PET-MAD, 10 runs (283 atoms): 765 to 2,012 s each on 16 vCPUs (AMD EPYC, Intel Xeon).", "r²SCAN relaxation of the stack in our DFT code, 10 runs (379 atoms): 174 to 486 s each on 16 vCPUs (AMD EPYC, Intel Xeon)."]}